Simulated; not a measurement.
{"formula": "Sc4CoNi2Pd", "space_group": "R-3m", "property": "plasma frequency and Fermi velocity", "method": {"name": "r²SCAN", "program": "The DFT code and BoltzTraP2 26.3.1", "known_error": "In our tests on 28 metals, its plasma frequencies missed the measured ones by 13% in the median and were mostly too high, most of all in the magnets Fe and FeSn, at 1.7 and 2.6 times the measured."}, "notes": ["BoltzTraP2 interpolated the bands from 625 irreducible k-points. The sums over the Fermi surface are at 300 K, without spin–orbit coupling. The plasma frequency is Drude's, unscreened. All electrons are taken to have one mean free path λ, which isn't calculated. Correlations that make electrons heavier are left out.", "These are the figures of the magnetic order that is given, and can change much with that order.", "The remaining notes are on the crystal's structure and ground state.", "r²SCAN puts the magnetic metals Cr, Fe and Co too low in energy beside many of their compounds, so one that has been made can seem unstable, most of all where that element is among its competing phases.", "r²SCAN can give a metal moments that are too large, or that the real one lacks, and can choose the wrong order."], "values": {"plasma_frequency_eV": 2.73, "rms_fermi_velocity_1e5_m_per_s": 3.1, "resistivity_times_mean_free_path_1e-16_ohm_m2": 22.5, "lowest_plasma_frequency_eV": 1.92, "highest_plasma_frequency_eV": 3.05, "resistivity_times_mean_free_path_along_best_axis_1e-16_ohm_m2": 18.7, "resistivity_times_mean_free_path_along_worst_axis_1e-16_ohm_m2": 38.0}, "structure": {"cell": {"a": 4.513, "c": 22.099}, "sites": [["Sc", "6c", 0, 0, 0.1221], ["Sc", "6c", 0, 0, 0.3722], ["Co", "3a", 0, 0, 0], ["Ni", "6c", 0, 0, 0.2507], ["Pd", "3b", 0, 0, 0.5]], "relaxed_in": "r²SCAN", "starting_structure": "a calculated one from the Alexandria database"}, "ground_state": {"method": "r²SCAN", "program": "dft", "energy_above_hull_meV_per_atom": 25, "magnetic_order": "antiferromagnetic"}, "notes_on_the_results": {"notes": ["The plasma frequency is 3.05 eV in the ab plane and 1.92 along c, with a root mean square of 2.73. On their own k-mesh, these sums have 0.48 states per eV and atom at the Fermi level.", "The resistivity times λ is 18.7 × 10⁻¹⁶ Ω m² in the ab plane and 38.0 along c, with a harmonic mean of 22.5."]}, "run_times": {"this_property": ["r²SCAN single point with band energies, 8 runs (16 atoms, 432 k-points, spin-polarised): from 31 s (bands at 48 k-points) to 1.9 min (bands at 320 k-points) on 16 vCPUs (AMD EPYC), summing to 8.8 min.", "BoltzTraP2, band interpolation and Boltzmann transport, 4 runs (16 atoms, 16 bands): from 5 s (48 irreducible k-points) to 8 s (625 irreducible k-points) on 4 vCPUs (AMD EPYC), summing to 24 s.", "Together these used 2.4 vCPU-hours."]}}